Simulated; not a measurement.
{"formula": "TlOsTaO6", "space_group": "Cm", "property": "refractive index and optical absorption", "method": {"name": "r²SCAN by independent particles, moved to HSE06's gap, without excitons, local fields, phonons or spin–orbit coupling", "program": "dft", "known_error": "We have no test on magnets, and in our tests on 54 other crystals with direct gaps over 1.2 eV, it missed the refractive index measured below the gap by 3% on average."}, "notes": ["Spin–orbit coupling, which is left out, may change the gap and this spectrum.", "The onsets share the error of HSE06's gap. In our one test on a magnet of a 4d or 5d metal HSE06's gap was about 2 eV wider than the measured one, and in 44 magnetic insulators of 3d metals it missed by 0.7 eV on average.", "Coordinates of k are in the reciprocal axes of the conventional cell.", "The remaining notes are on the crystal's structure and ground state.", "The magnetic orders were compared without spin–orbit coupling, which is strong on Os, and can change which is lowest.", "r²SCAN can choose the wrong magnetic order, or give one to a crystal that really has none."], "caution": "Some of these results are doubtful; see the notes after them.", "values": {"refractive_index_at_long_wavelengths": 3.02, "electronic_permittivity": 9.11, "refractive_index_at_589_nm": 2.18, "refractive_index_at_589_nm_by_polarisation": {"at 51° from c": 1.85, "at 31° from a": 2.47, "along b": 2.47}, "birefringence_at_long_wavelengths": 0.866, "birefringence_at_589_nm": 0.623, "abbe_number": null, "onset_of_direct_absorption_at_1_per_μm_eV": 0.99, "onset_above_band_gap_eV": 0.14, "onset_of_direct_absorption_at_10_per_μm_eV": 1.12, "direct_absorption_at_589_nm_per_μm": 13, "efficiency_of_an_ideal_solar_cell_0.5_μm_thick_by_direct_absorption_percent": 25.5}, "structure": {"cell": {"a": 12.718, "b": 7.338, "c": 12.578, "beta": 110.6}, "sites": [["Tl", "2a", 0, 0, 0], ["Tl", "2a", 0.1364, 0, 0.3979], ["Tl", "2a", 0.499, 0, 0.5064], ["Tl", "2a", 0.6356, 0, 0.9028], ["Os", "2a", 0.1213, 0, 0.7181], ["Os", "2a", 0.38, 0, 0.9613], ["Os", "2a", 0.6255, 0, 0.2149], ["Os", "2a", 0.8804, 0, 0.4615], ["Ta", "4b", 0.3657, 0.2475, 0.7056], ["Ta", "4b", 0.3724, 0.2558, 0.2106], ["O", "2a", 0.0341, 0, 0.5606], ["O", "2a", 0.2283, 0, 0.8645], ["O", "2a", 0.3575, 0, 0.2424], ["O", "2a", 0.4145, 0, 0.685], ["O", "2a", 0.538, 0, 0.0548], ["O", "2a", 0.7334, 0, 0.3638], ["O", "2a", 0.857, 0, 0.7511], ["O", "2a", 0.9166, 0, 0.1765], ["O", "4b", 0.0416, 0.1833, 0.7501], ["O", "4b", 0.0442, 0.3165, 0.2453], ["O", "4b", 0.2161, 0.1801, 0.6773], ["O", "4b", 0.2211, 0.3208, 0.1756], ["O", "4b", 0.3492, 0.3118, 0.5529], ["O", "4b", 0.3526, 0.1826, 0.0513], ["O", "4b", 0.4197, 0.1804, 0.8731], ["O", "4b", 0.424, 0.3144, 0.3724]], "relaxed_in": "r²SCAN", "starting_structure": "a calculated one from the Alexandria database"}, "ground_state": {"method": "r²SCAN", "program": "dft", "energy_above_hull_meV_per_atom": 37, "magnetic_order": "ferrimagnetic"}, "notes_on_the_results": {"notes": ["Every transition is moved up by 0.70 eV, which makes the least direct gap 0.97 eV, as in HSE06. The band gap in HSE06 is 0.86 eV, and without a phonon or the flip of a spin nothing is absorbed between the two.", "The transition across r²SCAN's least direct gap, at a point near k = (0.59, 0, −0.39), is forbidden or nearly so: its Kane energy 2|p|²/m is under 0.01 eV. The first transition at that point whose mean Kane energy is 1 eV or more lies 2.57 eV higher.", "Some polarisation reaches 1 per μm at 0.97 eV, and at 1.05 eV all of them do, a spread of 0.08 eV. The first polarisation lies along b and the last along c, 90° apart.", "Up to 8 eV, the mean ε₂, smoothed by 0.1 eV, has peaks of 9.1 at 1.2 eV, 7.1 at 3.6 eV and 5.4 at 6.5 eV.", "Light of 589 nm lies above the direct gap, so the index there is the real part of a complex one, which we haven't tested and which can change fast with the wavelength. The mean index doesn't rise from 656 nm to 486, where it is 2.54 and 2.26, so it has no Abbe number.", "Sunlight (AM1.5G) offers 52.2 mA/cm² above the band gap of 0.86 eV, of which a film 500 nm thick on a mirror, with no reflection at its front, absorbs 48.7 by direct transitions. With only the radiative loss of a perfect absorber with that gap, a film's efficiency would be 25.5%. That is as uncertain as the absorption near the edge.", "The shift exceeds the gap that it corrects, so the strength of the absorption near the edge is uncertain. Where that absorption is strong, the index is uncertain too, even at long wavelengths. In a magnet one shift for all transitions is crude, and those within an ion's own shell, which colour many such crystals, are missing. With Tl, spin–orbit coupling could lower the edge by anything from almost nothing to about 1.2 eV, and no value from this spectrum is corrected for that. If p, d or f levels of Tl and Os form a band edge, spin–orbit coupling mixes them, which can brighten a weak or forbidden transition, though not one that parity forbids, and can shrink the spread between polarisations.", "HSE06 can hold up moments and open a false gap in a compound of a 4d or 5d metal that is really a metal, as many ruthenates and molybdates are.", "The remaining notes are on the crystal's structure and ground state.", "The crystal's relaxation began in space group Imma with 18 atoms in the primitive cell, and didn't keep that symmetry.", "Against the structure on which the magnetic orders were first compared, the lowest one's relaxation strains the crystal by up to 1.3% and shifts atoms by up to 0.87 Å.", "The ground state's band edges weren't searched for again with spin–orbit coupling, so its gap with that may be too wide.", "Without a U, the gap in r²SCAN of a compound with moments on an open d shell can be several times too narrow."]}, "run_times": {"this_property": ["HSE06 single point with band energies, 6 runs (36 atoms, 15 k-points, spin-polarised): from 2.7 min (bands at 5 k-points) to 8.8 min (bands at 15 k-points) on 32 vCPUs (Intel Xeon), summing to 28 min.", "PBEsol+U single point, 7 runs (36 atoms, 4 k-points, spin-polarised): 25 to 45 s each on 4 vCPUs (Intel Xeon), summing to 4.2 min.", "PBEsol+U search for the lowest filling of the orbitals (36 atoms, 4 k-points, spin-polarised, light settings): 6.2 min on 4 vCPUs (Intel Xeon).", "r²SCAN single point with independent-particle optics (36 atoms, 192 k-points, 310 bands, k·p interpolation between the k-points, spin-polarised): 11 min on 16 vCPUs (Intel Xeon).", "r²SCAN single point with independent-particle optics (36 atoms, 192 k-points, 1 k-point for the optics, 82 empty bands, spin-polarised): 3.9 min on 16 vCPUs (AMD EPYC).", "Together these used 19 vCPU-hours."]}}